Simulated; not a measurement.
{"conductor": "Al3Sc (L12)", "space_group": "Pm-3m (221)", "shape": "a free-standing wire along [110]", "atoms_in_the_bare_cut's_repeat": "Al18Sc6", "nominal_diameter_nm_at_r²SCAN's_lattice": 0.95, "series": ["The wires of Al3Sc (L12) along [110]"], "about": "The ballistic conductance counts the channels that are open along the current, with the atoms at rest. It's the most that this perfect periodic structure could pass, with ideal contacts, and isn't a resistivity: a real line conducts far less once it's longer than a mean free path, and roughness can scatter its surface's states most.", "method": "Plane-wave PAW DFT in VASP, in r²SCAN, PBEsol and RPBE, at 450 eV, with the datasets Al and Sc_sv, about 11 Å of vacuum and no dipole correction. The structure is r²SCAN's, and in PBEsol and RPBE it's scaled evenly to that method's own bulk volume, without being relaxed again. The self-consistent run, which gives the work function, has a Gaussian smearing of 0.06 eV, and k-points that span 60 Å or more. In its fixed potential we took the bands and their slopes at 33 k-points in r²SCAN, on a mesh that is 3 times as fine near the Fermi level. Our own script then continued each level linearly across its cell of that mesh, found the chemical potential at 300 K, and averaged the number of open channels over the electrons' energies. The bulk's values are calculated likewise, along the same direction. The nominal diameter and cross-section are those of a cylinder that holds the conductor's atoms at the bulk's mean volume for an atom. The excess energy is at 0 K, over as much of the bulk crystal as its atoms make. 1 fΩ m² is 10⁻¹⁵ Ω m², and one quantum is 77.5 µS.", "structure_found_by": "Of the round cuts of about this diameter through the crystal, we took the one that breaks the fewest bonds for its girth and keeps near the formula, by a count of bonds and not by DFT. It keeps r²SCAN's bulk lattice along its axis, in the shortest repeat. PBEsol relaxed all its atoms, both as cut and from a shaken start with no symmetry. The shaken one ended no lower, to within 8 meV, so r²SCAN then relaxed the other. Longer repeats and other packings weren't searched, so it needn't be the lowest form, and a real wire might reconstruct or break up. r²SCAN's relaxation has 0.1 eV of smearing, and k-points that span 40 Å or more. With those it also tried a start with parallel moments and one with mixed signs. No moment of 0.1 μB stayed that lowers the cell by 3 meV, so the final runs start with no spin. r²SCAN was also searched again with its final run's settings, from parallel and mixed moments, and the lowest settled state is taken if it's over 3 meV lower, in that method alone and with no further relaxation.", "tests": "Our sums gave free electrons' exact conductance within 1% in one, two and three dimensions, but they can miscount at a node or a small gap, usually upwards, unless the mesh there is very fine. Several metals' bulk conductances are within about 1% of those that a second code, our DFT code, gave by another method, and CoSi's and CuAl2's within 3%. A finer mesh moved most tested bulks' by at most about 1%. In six wires, of Cu, Ru, Mo, NiAl, CoSi and NbAs, a cutoff of 600 eV, 5 Å more vacuum or denser k-points in the self-consistent run moved r²SCAN's conductance by at most 1.3%, its excess energy by 0.2% and its work function by 0.09 eV (2%). Two other settings matter more. ", "lab_check": "The conductance hasn't been checked against measurements. The work functions missed our check, on 24 clean faces of ten elements, in films of 1.5 nm or more, against Derry, Kern and Worth's recommended values (as arXiv:1902.07811 quotes them). On average r²SCAN's were 0.28 eV (5.9%) off, PBEsol's 0.20 eV (4.2%) and RPBE's 0.41 eV (8.7%), mostly too low, where our mark was 5%. Their changes between faces were 38 to 43% off, against a mark of 35%, though about 89% had the right sign.", "results": {"r²SCAN": {"ballistic_conductance_along": {"[110]": {"in_quanta_of_2e2_over_h": 5.1, "per_area_of_the_cross_section_per_fOhm_m2": 0.558, "the_bulk's_per_fOhm_m2": 0.571, "over_the_bulk's": 0.976, "quanta_with_the_chemical_potential_shifted_by_eV": {"-0.2": 4.2, "-0.1": 5.81, "+0.1": 3.7, "+0.2": 2.95}, "conductivity_over_the_bulk's_if_all_states_had_one_lifetime": 0.609}}, "density_of_states_at_the_chemical_potential_per_eV_and_atom_of_the_conductor": 0.399, "the_bulk's_density_of_states": 0.291, "work_function_eV": 3.85, "excess_energy_eV_per_atom": 0.702, "excess_energy_per_nominal_surface_J_m2": 1.57}, "PBEsol": {"lengths_scaled_by": 0.9967, "ballistic_conductance_along": {"[110]": {"in_quanta_of_2e2_over_h": 5.41, "per_area_of_the_cross_section_per_fOhm_m2": 0.595, "the_bulk's_per_fOhm_m2": 0.576, "over_the_bulk's": 1.03, "quanta_with_the_chemical_potential_shifted_by_eV": {"-0.2": 3.8, "-0.1": 5.77, "+0.1": 3.48, "+0.2": 3.99}, "conductivity_over_the_bulk's_if_all_states_had_one_lifetime": 0.606}}, "density_of_states_at_the_chemical_potential_per_eV_and_atom_of_the_conductor": 0.479, "the_bulk's_density_of_states": 0.31, "work_function_eV": 3.86, "excess_energy_eV_per_atom": 0.727, "excess_energy_per_nominal_surface_J_m2": 1.63}, "RPBE": {"lengths_scaled_by": 1.0122, "ballistic_conductance_along": {"[110]": {"in_quanta_of_2e2_over_h": 5.26, "per_area_of_the_cross_section_per_fOhm_m2": 0.561, "the_bulk's_per_fOhm_m2": 0.562, "over_the_bulk's": 0.999, "quanta_with_the_chemical_potential_shifted_by_eV": {"-0.2": 3.43, "-0.1": 5.69, "+0.1": 3.19, "+0.2": 4.27}, "conductivity_over_the_bulk's_if_all_states_had_one_lifetime": 0.591}}, "density_of_states_at_the_chemical_potential_per_eV_and_atom_of_the_conductor": 0.52, "the_bulk's_density_of_states": 0.328, "work_function_eV": 3.73, "excess_energy_eV_per_atom": 0.606, "excess_energy_per_nominal_surface_J_m2": 1.32}}, "agreement_on_the_conductance_per_area": {"[110]": {"range_across_methods_as_percent_of_their_mean": 7, "it_is": "within 3% of the bulk's in at least one method"}}, "inside_the_wire": {"about": "In r²SCAN. The shares of the conductance along [110] weigh each state by its projections on the atoms' spheres, which favour d orbitals.", "a_bond_joins_atoms_of_the_ideal_cut_within_A": 3.47, "percent_of_the_bulk's_bonds_lost": 28, "mean_change_in_a_bond's_length_percent": -1.0, "widest_distance_across_between_nuclei_A": 8.4, "percent_of_atoms_that_lost_a_bond": 75, "percent_of_the_conductance_on_those": 83}, "structure_in_r²SCAN": {"repeat_A": [[5.7793, 0.0, 0.0]], "currents'_directions": {"[110]": [1.0, 0.0, 0.0]}, "atoms_A": [["Sc", 0.0, 4.95, 7.232], ["Al", 2.89, 4.95, 7.331], ["Al", 4.382, 6.386, 9.29], ["Al", 1.397, 3.514, 9.29], ["Al", 1.397, 6.386, 9.29], ["Al", 4.382, 3.514, 9.29], ["Sc", 2.89, 7.797, 7.214], ["Sc", 2.89, 2.103, 7.215], ["Al", 0.0, 7.874, 7.197], ["Al", 0.0, 2.025, 7.197], ["Al", 4.208, 6.305, 5.235], ["Al", 1.571, 3.595, 5.235], ["Al", 1.571, 6.305, 5.235], ["Al", 4.208, 3.595, 5.235], ["Sc", 0.0, 4.95, 11.374], ["Al", 2.89, 4.95, 11.214], ["Sc", 2.89, 7.754, 11.302], ["Sc", 2.89, 2.146, 11.302], ["Al", 0.0, 8.073, 11.148], ["Al", 0.0, 1.827, 11.148], ["Al", 1.43, 9.134, 9.198], ["Al", 4.349, 0.766, 9.197], ["Al", 4.349, 9.134, 9.198], ["Al", 1.43, 0.766, 9.197]]}, "run_times": ["r²SCAN relaxation of a bulk crystal, in VASP (4 atoms): 21 s on 16 vCPUs (AMD EPYC).", "r²SCAN bands of a bulk crystal, in VASP (4 atoms): 249 s on 32 vCPUs (Intel Xeon).", "PBEsol relaxation of a bulk crystal, in VASP, 2 runs (4 atoms): 11 to 19 s each on 16 vCPUs (AMD EPYC).", "PBEsol bands of a bulk crystal, in VASP (4 atoms): 132 s on 32 vCPUs (AMD EPYC).", "RPBE relaxation of a bulk crystal, in VASP, 2 runs (4 atoms): 11 to 17 s each on 16 vCPUs (AMD EPYC).", "RPBE bands of a bulk crystal, in VASP (4 atoms): 50 s on 32 vCPUs (AMD EPYC).", "PBEsol relaxation of a wire, in VASP, 2 runs (24 atoms): 237 to 321 s each on 32 vCPUs (AMD EPYC).", "r²SCAN relaxation of a wire, in VASP (24 atoms): 317 s on 32 vCPUs (Intel Xeon).", "r²SCAN single point of a wire, in VASP, 4 runs (24 atoms): 328 to 1,416 s each on 32 vCPUs (AMD EPYC, Intel Xeon).", "r²SCAN bands of a wire, in VASP (24 atoms): 975 s on 32 vCPUs (Intel Xeon).", "r²SCAN single point of a bulk crystal, in VASP (4 atoms): 244 s on 16 vCPUs (AMD EPYC).", "PBEsol bands of a wire, in VASP (24 atoms): 719 s on 32 vCPUs (Intel Xeon).", "PBEsol single point of a bulk crystal, in VASP (4 atoms): 46 s on 16 vCPUs (AMD EPYC).", "RPBE bands of a wire, in VASP (24 atoms): 594 s on 32 vCPUs (Intel Xeon).", "RPBE single point of a bulk crystal, in VASP (4 atoms): 81 s on 16 vCPUs (AMD EPYC)."]}